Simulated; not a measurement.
{"material": "amorphous Al₀.₈La₀.₂O₀.₉₁N₀.₃₉ on InP", "family": "amorphous insulators on silicon, germanium and other cubic channels", "design": {"channel": "InP", "host": "Al", "guest": "La", "share": 0.2, "nitrogen": 0.3}, "what": "one cell of amorphous Al₀.₈La₀.₂O₀.₉₁N₀.₃₉", "formula": "Al40La10N20O45", "method": "Quenched from the melt with the learned potential PET-MAD, which also gave the vibrations, and relaxed with its cell in r²SCAN (our DFT code). The gap with vibrations is from one snapshot, so its difference from the gap at rest is noisy. A gap is at Γ. It passes over one filled level for every 20 anions, and up to as many empty ones that are spread over fewer than ten atoms. Our DFT code is version 0.2.0, and VASP is version 6.6.1, in our patched build r10. PET-MAD gives forces in two ways, as the gradient of its energy and by a quicker direct prediction, which needn't agree with it. This cell was quenched with the gradient, and the glasses in the method's own check against measurements with the direct forces. The optical permittivity is from r²SCAN in VASP.", "check_against_measurements": {"summary": "This method failed its check, against internal photoemission from one group on 12 channels and photoemission from seven groups on silicon. Between channels, a change in the insulator's conduction edge over the channel's valence edge was 0.68 eV off (root mean square), where 0.5 was allowed and predicting no change gives 0.70. A change of insulator was 0.69 eV off for electrons, against 0.64, and 0.87 for holes, against 0.92. Without silica, both were about twice as far off as predicting no change. Against internal photoemission, the conduction edges of insulators other than silica lay 0.5 eV too low on silicon, on average, and 0.5 eV too high on germanium. Barriers for holes were 0.7 eV too high on average, and Al₂O₃'s and HfO₂'s on silicon 0.9 to 2.3 eV too high. Nine of the alloy channels weren't compared, SiGe among them. The channel's gap, which the barrier for electrons subtracts, is unchecked, as are the density, the permittivity and the bonds.", "properties": {}}, "caveats": ["By our own rule, a cell is partly crystallised if its cations' strongest Bragg peak is over half a perfect crystal's. Glassy ones have 0.15 to 0.4 of it, and some lie between.", "The hybrid's gaps of these glasses can miss those of real films by about 2 eV either way. Silica's is 9.9 eV against a measured 8.9 (Afanas'ev and Stesmans, 2000)."], "quench_ps": 13.8, "partly_crystallised": false, "density_g_cm3": 3.791, "optical_permittivity_zz": 3.528, "gap_ev": {"r2scan": 3.32, "hse06": 4.165, "dielectric_dependent_pbe0": 5.162, "dielectric_dependent_pbe0_with_vibrations": 4.935}, "cations": {"Al": {"anions_around": 4.05, "median_bond_angstrom": 1.82}, "La": {"anions_around": 6.9, "median_bond_angstrom": 2.551}}, "largest_force_left_ev_angstrom": 0.06, "structure_from_learned_potential": {"lattice_angstrom": [[11.496, 0.0, 0.0], [0.0, 11.496, 0.0], [0.0, 0.0, 11.496]], "sites_fractional": [["N", 0.1271, 0.94, 0.7049], ["O", 0.8015, 0.0748, 0.277], ["La", 0.9781, 0.5327, 0.6325], ["N", 0.7227, 0.6582, 0.3709], ["Al", 0.0332, 0.2774, 0.9451], ["Al", 0.107, 0.8815, 0.8571], ["Al", 0.4611, 0.9451, 0.3906], ["Al", 0.1532, 0.6481, 0.8018], ["N", 0.2889, 0.1653, 0.0935], ["La", 0.9852, 0.0485, 0.4152], ["O", 0.1999, 0.2017, 0.676], ["Al", 0.3149, 0.336, 0.1424], ["La", 0.3461, 0.9079, 0.7091], ["O", 0.032, 0.5778, 0.1644], ["Al", 0.5755, 0.2232, 0.7913], ["Al", 0.9866, 0.0592, 0.9831], ["Al", 0.4137, 0.5529, 0.095], ["O", 0.9666, 0.8171, 0.8407], ["O", 0.9797, 0.3409, 0.6806], ["Al", 0.5775, 0.7452, 0.8254], ["O", 0.2987, 0.6123, 0.4878], ["Al", 0.6563, 0.5752, 0.9936], ["O", 0.0156, 0.1375, 0.5933], ["Al", 0.2509, 0.4686, 0.4578], ["O", 0.8195, 0.5103, 0.7678], ["O", 0.8551, 0.0065, 0.7288], ["Al", 0.8982, 0.5066, 0.8989], ["La", 0.5332, 0.8734, 0.0921], ["O", 0.3028, 0.4977, 0.1869], ["O", 0.5508, 0.0831, 0.0884], ["N", 0.1192, 0.9786, 0.9836], ["O", 0.1697, 0.3178, 0.2113], ["O", 0.9588, 0.8929, 0.2589], ["Al", 0.2724, 0.4171, 0.8671], ["O", 0.1172, 0.6854, 0.6567], ["O", 0.4096, 0.015, 0.2626], ["N", 0.0016, 0.1837, 0.0811], ["O", 0.0232, 0.2866, 0.4283], ["O", 0.3657, 0.8276, 0.373], ["Al", 0.252, 0.7403, 0.4177], ["Al", 0.0923, 0.0923, 0.7194], ["Al", 0.3346, 0.2082, 0.7494], ["La", 0.8343, 0.2057, 0.6861], ["Al", 0.6908, 0.092, 0.387], ["N", 0.5714, 0.5122, 0.1167], ["O", 0.5023, 0.7328, 0.6834], ["O", 0.3349, 0.9217, 0.0457], ["N", 0.5807, 0.5381, 0.8488], ["Al", 0.0599, 0.3687, 0.3031], ["O", 0.6591, 0.3269, 0.7154], ["Al", 0.669, 0.7965, 0.3031], ["Al", 0.0908, 0.2841, 0.5879], ["Al", 0.1723, 0.5702, 0.2224], ["O", 0.135, 0.4932, 0.3539], ["N", 0.6762, 0.1158, 0.859], ["O", 0.3825, 0.3908, 0.4574], ["O", 0.5491, 0.7238, 0.2363], ["O", 0.371, 0.4347, 0.9977], ["Al", 0.8418, 0.9626, 0.1863], ["Al", 0.072, 0.8227, 0.5999], ["O", 0.4715, 0.1565, 0.694], ["Al", 0.8659, 0.32, 0.4021], ["O", 0.807, 0.1884, 0.4613], ["Al", 0.4959, 0.3173, 0.382], ["O", 0.0277, 0.5684, 0.8434], ["O", 0.5569, 0.2854, 0.9383], ["N", 0.5606, 0.1765, 0.4323], ["O", 0.6437, 0.0133, 0.6281], ["Al", 0.873, 0.2765, 0.1163], ["O", 0.7401, 0.8477, 0.175], ["N", 0.9222, 0.3798, 0.9931], ["N", 0.1239, 0.8333, 0.4505], ["Al", 0.9149, 0.4918, 0.1201], ["Al", 0.3357, 0.7914, 0.9571], ["O", 0.8627, 0.9859, 0.0362], ["O", 0.0061, 0.152, 0.8467], ["Al", 0.4899, 0.412, 0.8947], ["O", 0.1269, 0.081, 0.2825], ["N", 0.4576, 0.2908, 0.2172], ["O", 0.8372, 0.445, 0.4848], ["La", 0.2233, 0.9132, 0.2271], ["Al", 0.2645, 0.0498, 0.9809], ["Al", 0.6775, 0.4789, 0.7293], ["Al", 0.705, 0.5154, 0.4529], ["Al", 0.4316, 0.1367, 0.1725], ["Al", 0.601, 0.3647, 0.1849], ["Al", 0.7044, 0.9902, 0.7691], ["N", 0.9061, 0.3728, 0.2454], ["N", 0.3923, 0.3537, 0.7807], ["N", 0.6268, 0.9256, 0.3901], ["La", 0.6687, 0.7935, 0.5664], ["Al", 0.8755, 0.8545, 0.722], ["O", 0.1907, 0.7092, 0.2735], ["N", 0.8151, 0.5787, 0.0245], ["Al", 0.14, 0.1733, 0.1618], ["N", 0.9049, 0.7952, 0.5761], ["N", 0.2217, 0.7755, 0.8592], ["O", 0.2677, 0.5487, 0.7958], ["O", 0.639, 0.5437, 0.5918], ["N", 0.6157, 0.4338, 0.3402], ["Al", 0.5278, 0.0952, 0.5649], ["La", 0.8318, 0.7822, 0.9838], ["O", 0.7129, 0.2666, 0.1136], ["O", 0.168, 0.3311, 0.9213], ["O", 0.4223, 0.9875, 0.5344], ["Al", 0.6399, 0.1726, 0.0042], ["O", 0.1644, 0.4185, 0.5709], ["O", 0.3125, 0.0812, 0.8392], ["Al", 0.6099, 0.5838, 0.2631], ["La", 0.9722, 0.7272, 0.357], ["La", 0.4172, 0.541, 0.648], ["O", 0.632, 0.7277, 0.9764], ["O", 0.3845, 0.6927, 0.0575], ["O", 0.4633, 0.8398, 0.8794], ["N", 0.718, 0.8261, 0.7801]]}, "structure_after_r2scan": {"lattice_angstrom": [[11.48, -0.151, 0.021], [-0.151, 11.491, 0.086], [0.021, 0.086, 11.518]], "sites_fractional": [["N", 0.1256, 0.941, 0.7053], ["O", 0.8003, 0.0773, 0.276], ["La", 0.9836, 0.5309, 0.6312], ["N", 0.724, 0.6595, 0.3716], ["Al", 0.0297, 0.28, 0.9434], ["Al", 0.1036, 0.8818, 0.8581], ["Al", 0.4628, 0.9462, 0.3936], ["Al", 0.1556, 0.6488, 0.8016], ["N", 0.2874, 0.1624, 0.0963], ["La", 0.9806, 0.048, 0.4175], ["O", 0.2, 0.2023, 0.6765], ["Al", 0.3164, 0.3356, 0.1435], ["La", 0.3432, 0.9122, 0.712], ["O", 0.0418, 0.5715, 0.1546], ["Al", 0.5792, 0.2169, 0.7914], ["Al", 0.9866, 0.0607, 0.9834], ["Al", 0.4184, 0.5525, 0.0954], ["O", 0.9631, 0.8148, 0.8397], ["O", 0.9832, 0.3404, 0.6802], ["Al", 0.5744, 0.7461, 0.8263], ["O", 0.3021, 0.6114, 0.4859], ["Al", 0.6585, 0.5735, 0.9916], ["O", 0.0156, 0.1386, 0.5931], ["Al", 0.2544, 0.4678, 0.453], ["O", 0.8214, 0.5104, 0.7641], ["O", 0.8567, 0.0064, 0.7273], ["Al", 0.8978, 0.5078, 0.896], ["La", 0.5293, 0.8705, 0.094], ["O", 0.3074, 0.4982, 0.1895], ["O", 0.5479, 0.0812, 0.0892], ["N", 0.1162, 0.9786, 0.983], ["O", 0.1708, 0.3168, 0.2107], ["O", 0.9497, 0.8916, 0.2637], ["Al", 0.2723, 0.4201, 0.8701], ["O", 0.1224, 0.6878, 0.6562], ["O", 0.4098, 0.016, 0.2664], ["N", 0.0, 0.1847, 0.0804], ["O", 0.0231, 0.29, 0.4278], ["O", 0.3669, 0.8281, 0.3747], ["Al", 0.2522, 0.7389, 0.4182], ["Al", 0.0895, 0.0928, 0.7205], ["Al", 0.3338, 0.2107, 0.7507], ["La", 0.8335, 0.2063, 0.6819], ["Al", 0.6899, 0.093, 0.3867], ["N", 0.5748, 0.5123, 0.1171], ["O", 0.5008, 0.7302, 0.6854], ["O", 0.332, 0.92, 0.0467], ["N", 0.5837, 0.5332, 0.8489], ["Al", 0.0612, 0.3697, 0.2994], ["O", 0.6604, 0.325, 0.7146], ["Al", 0.6664, 0.7963, 0.305], ["Al", 0.093, 0.2844, 0.5868], ["Al", 0.1779, 0.5726, 0.2198], ["O", 0.1381, 0.4934, 0.3514], ["N", 0.6775, 0.1123, 0.8615], ["O", 0.3835, 0.3892, 0.4535], ["O", 0.5477, 0.719, 0.2389], ["O", 0.3735, 0.4323, 0.9999], ["Al", 0.838, 0.9642, 0.1877], ["Al", 0.0732, 0.8237, 0.6001], ["O", 0.47, 0.1602, 0.6939], ["Al", 0.8666, 0.3219, 0.4], ["O", 0.8066, 0.1886, 0.4604], ["Al", 0.4961, 0.3153, 0.3803], ["O", 0.0302, 0.5651, 0.8393], ["O", 0.5539, 0.2792, 0.9341], ["N", 0.5605, 0.1756, 0.4306], ["O", 0.6458, 0.0242, 0.6304], ["Al", 0.8719, 0.2756, 0.1161], ["O", 0.7329, 0.8506, 0.1747], ["N", 0.9182, 0.3794, 0.9904], ["N", 0.126, 0.8333, 0.4507], ["Al", 0.9187, 0.4912, 0.115], ["Al", 0.3327, 0.791, 0.9589], ["O", 0.8615, 0.9867, 0.038], ["O", 0.0054, 0.1528, 0.847], ["Al", 0.4896, 0.4073, 0.8943], ["O", 0.1212, 0.0823, 0.2839], ["N", 0.4578, 0.2902, 0.2166], ["O", 0.8391, 0.4465, 0.4825], ["La", 0.2224, 0.9174, 0.2335], ["Al", 0.2633, 0.0491, 0.9833], ["Al", 0.6782, 0.4775, 0.7288], ["Al", 0.706, 0.5143, 0.4527], ["Al", 0.4309, 0.1365, 0.1729], ["Al", 0.6023, 0.3646, 0.1846], ["Al", 0.7055, 0.9902, 0.7686], ["N", 0.9068, 0.3729, 0.2429], ["N", 0.3878, 0.3575, 0.7814], ["N", 0.627, 0.9244, 0.3924], ["La", 0.6677, 0.7894, 0.5674], ["Al", 0.8743, 0.855, 0.721], ["O", 0.191, 0.7108, 0.2743], ["N", 0.8182, 0.5806, 0.0217], ["Al", 0.1379, 0.1739, 0.161], ["N", 0.9065, 0.797, 0.5756], ["N", 0.2172, 0.7779, 0.8629], ["O", 0.2712, 0.5538, 0.8003], ["O", 0.6398, 0.5427, 0.5911], ["N", 0.6191, 0.4325, 0.3389], ["Al", 0.528, 0.0987, 0.5665], ["La", 0.8281, 0.7864, 0.9841], ["O", 0.7111, 0.267, 0.1121], ["O", 0.1667, 0.3334, 0.9256], ["O", 0.4243, 0.986, 0.5376], ["Al", 0.6387, 0.1714, 0.0041], ["O", 0.1696, 0.4191, 0.5697], ["O", 0.3133, 0.083, 0.842], ["Al", 0.6124, 0.5821, 0.2629], ["La", 0.9695, 0.7261, 0.3622], ["La", 0.4151, 0.5383, 0.6484], ["O", 0.6296, 0.7255, 0.9754], ["O", 0.3847, 0.6906, 0.0554], ["O", 0.4619, 0.8396, 0.8797], ["N", 0.7157, 0.8265, 0.7778]]}, "run_times": ["r²SCAN and HSE06 on the channel's crystal in our DFT code (8 atoms): 28 s on 16 vCPUs (AMD EPYC).", "melt and quench of the insulator on the channel with PET-MAD, 10 runs (269 atoms): 971 to 1,706 s each on 16 vCPUs (AMD EPYC).", "r²SCAN relaxation of the stack in our DFT code, 10 runs (269 atoms): 377 to 1,032 s each on 16 vCPUs (AMD EPYC, Intel Xeon).", "melt, quench and vibrations of the glass with PET-MAD, on its energy's gradient, 6 runs (115 atoms): 3,341 to 3,827 s each on 4 vCPUs (AMD EPYC).", "r²SCAN relaxation of the glass in our DFT code, 6 runs (115 atoms): 119 to 414 s each on 16 vCPUs (Intel Xeon).", "levels of the glass in our DFT code, once with HSE06 and twice with dielectric-dependent PBE0, 6 runs (115 atoms): 262 to 504 s each on 16 vCPUs (AMD EPYC, Intel Xeon)."]}